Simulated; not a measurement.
{"step": "Cu(CH3)* → Cu* + CH3*", "face": "Cu(111)", "about": "Part of a network of reactions for the thermal atomic layer deposition of Cu on itself. The slab was cut from the crystal at rev-vdW-DF2's lattice (a = 3.608 Å), and is 6.2 Å thick, with its lowest 50% of atoms held. In rev-vdW-DF2's tests of this slab with Cl, CO and an adatom, a finer k-mesh than the energies' moved an energy of adsorption by up to 0.02 eV (1.4%), a wider cell (where the site was the same) by 0.03 eV (2.2%), and more held layers by 0.04 eV (3.0%), where the percentages are of those energies' mean size.", "method": "Plane-wave PAW DFT in our DFT code. rev-vdW-DF2 made the structures and vibrations, from starts that learned potentials proposed, and r²SCAN+rVV10, optB88-vdW and RPBE are single points on those structures. optB88-vdW is close kin to rev-vdW-DF2, so their agreement shows little, and RPBE has no dispersion, so it binds large fragments too weakly. A star marks what is adsorbed. Each fragment is alone in its cell on a clean face, where a film that grows is crowded and rough. Energies are electronic, with no zero-point energy unless they say so. The slab is Cu64, with its lowest 32 atoms held, in a cell of 0.90 nm² by 22.5 Å, with a dipole correction. Its k-mesh is 2×2 shifted for structures and 4×4 shifted for energies, which are extrapolated from a Gaussian smearing of 0.2 eV. Each energy had a search for lower electronic states. rev-vdW-DF2's also tested for a magnet, and the other methods have spin only where it found one. Wavenumbers are with the slab held still, so by the reduced mass the stretch of a bond to one of its atoms is too low, by up to about half where that atom is much the lighter. Reactants and products are each at their lowest found, and apart, from runs that aren't among those timed here. Atoms count as bonded within 1.22 times the sum of their covalent radii plus 0.1 Å, and hollows of different stacking aren't told apart.", "search": "The learned potential PET-MAD began 18 scans and 40 guesses with the bonds half made, and refined the lowest, which it also tried at 24 other places. Another learned potential climbed from 32 copies of the lowest tops. DFT tried 4 of the lowest paths, and a lower one may exist. Moves between sites and conformers are taken to be faster than the step. One calculator jumped between all these structures, which is the likely cause of any warning on its trajectory's energy.", "known_errors": ["Against 15 barriers of small molecules on Ru, Rh, Ir and NiAl, derived from measurements (three are those of functionals that match molecular beams, one of them RPBE), the mean absolute error was 0.41 eV (46% of the mean size) in rev-vdW-DF2, 0.50 (55%) in r²SCAN+rVV10, 0.35 (39%) in optB88-vdW and 0.16 (18%) in RPBE. On average rev-vdW-DF2 put the 7 from the gas 0.56 eV (77%) too low, the 5 splittings on the surface 0.29 eV (31%) too low and the 3 recombinations 0.28 eV (22%) too high. In rev-vdW-DF2, 29 differences between them of over 0.2 eV (0.87 on average) were 58% off, and 86% had the right sign. So rev-vdW-DF2 missed our pass mark (0.2 eV and 25%, with differences under 50% off and 85% right in sign). RPBE met it. Trends between faces are barely tested. No measured case had a halogen, a precursor or a large ligand, or was on Mo or a silicide.", "In all 26 whole reactions that were checked against tabulated enthalpies (of metal halides, carbonyls and RuO₄), all four methods put the way from the gaseous precursor to the film too far uphill, by a mean 1.6 to 1.9 eV a molecule (47% to 57% of the mean size). Their spread doesn't show this error, and how it's shared among the steps is unknown.", "A random 162 steps were searched again on PET-MAD alone, about three times as hard and from another seed. In rev-vdW-DF2 its top was over 0.1 eV lower (about 14% of a typical barrier) in 24, and that much higher in 11. Only 10 of the lower ones were converged saddles that lead to the products, and those were at most 0.5 eV lower.", "As a test of the program alone, VASP made r²SCAN+rVV10 single points on the same structures for 1099 steps of smaller fragments without spin. Its barriers differed from our DFT code's by a mean 0.004 eV (0.6% of their mean size), and by at most 0.03."], "outcome": "The top is a saddle that was converged on DFT's forces, with a negative curvature along its mode. DFT relaxations from its two sides gave the structures before and after it. Those could stop at 0.05 eV/Å, so either may be a shelf and no true minimum.", "top_above_the_reactants_eV": {"rev-vdW-DF2": 0.51, "r²SCAN+rVV10": 0.49, "optB88-vdW": 0.51, "RPBE": 0.71, "range": "0.22 eV, 40% of their mean size (0.02 eV without RPBE)"}, "reaction_energy_eV": {"rev-vdW-DF2": 0.17, "r²SCAN+rVV10": 0.06, "optB88-vdW": 0.22, "RPBE": 0.45, "range": "0.39 eV, 173% of their mean size (0.16 eV without RPBE)", "signs": "agree"}, "rates": {"about": "By transition-state theory, at kT/h over the highest in free energy of the top and the two sides, with no tunnelling, diffusion or count of equivalent paths. Where two fragments meet, a constant is per site, and is to be multiplied by both coverages. The adsorbate's atoms vibrate harmonically on a rigid slab, with imaginary modes and those under 50 cm⁻¹ raised to that, which understates the entropy of what is loosely bound.", "°C": [200, 300, 400], "forward": {"rev-vdW-DF2_zero_point_change_to_the_top_eV": -0.02, "rev-vdW-DF2_prefactor_over_the_top_at_300_°C_per_s": "9.7e+11", "log10_rate_constant_per_s": {"rev-vdW-DF2": [6.7, 7.7, 8.3], "r²SCAN+rVV10": [7.0, 7.9, 8.5], "optB88-vdW": [6.8, 7.7, 8.4], "RPBE": [4.6, 5.9, 6.8], "range": [2.4, 2.0, 1.7], "range_without_RPBE": [0.3, 0.2, 0.2]}}, "backward": {"rev-vdW-DF2_zero_point_change_to_the_top_eV": -0.02, "rev-vdW-DF2_prefactor_over_the_top_at_300_°C_per_s": "2.0e+13", "log10_rate_constant_per_s": {"rev-vdW-DF2": [9.8, 10.4, 10.9], "r²SCAN+rVV10": [8.8, 9.6, 10.2], "optB88-vdW": [10.4, 10.9, 11.3], "RPBE": [10.6, 11.1, 11.5], "range": [1.8, 1.5, 1.3], "range_without_RPBE": [1.6, 1.3, 1.1]}}}, "in_rev-vdW-DF2": {"apart": {"Cu(CH3)*": "Cu to 3 Cu", "Cu*": "Cu to 3 Cu", "CH3*": "C to 3 Cu"}, "along_the_path": {"before": {"eV_against_the_top_on_the_structures_mesh": -0.52, "parting_Cu1–C2_Å": 1.92, "bonded": "Cu to 3 Cu"}, "top": {"eV_against_the_top_on_the_structures_mesh": 0.0, "parting_Cu1–C2_Å": 2.78, "bonded": "Cu to 3 Cu; C to 1 Cu"}, "after": {"eV_against_the_top_on_the_structures_mesh": -0.31, "parting_Cu1–C2_Å": 4.5, "bonded": "Cu to 3 Cu; C to 3 Cu"}}, "at_the_top": {"bonds_to_the_slab_Å": {"Cu1–Cu(s)": [2.35, 2.35, 2.43], "C2–Cu(s)": [2.01]}, "own_bonds_Å": {"C2–H3": 1.1, "C2–H4": 1.12, "C2–H5": 1.1}, "bader_charge_e": -0.16, "bader_charges_e": {"Cu1": 0.11, "C2": -0.24, "H3": 0.01, "H4": -0.06, "H5": 0.01}, "work_function_eV": {"clean": 5.02, "with_it": 4.65}, "d_band_centre_of_the_bonded_atoms_when_clean_eV": -2.44, "largest_move_of_a_slab_atom_Å": 0.28, "wavenumbers_cm-1": "86i 22 73 75 104 183 391 561 587 1110 1340 1372 2757 2967 3037", "structure_Å": "Cu1 0.00 0.00 1.79; C2 -2.38 -1.34 2.29; H3 -2.23 -2.38 2.62; H4 -1.63 -0.71 2.83; H5 -3.36 -0.98 2.61; Cu(s) 0.22 -1.41 -0.07; Cu(s) -1.12 0.92 -0.06; Cu(s) 1.46 0.86 0.05; Cu(s) -2.33 -1.32 0.28"}}, "run_times": ["a search for a fragment's poses with the learned potential PET-MAD (69 atoms): 246 s on 16 vCPUs (AMD EPYC).", "a search for a step's saddles with the learned potential PET-MAD (69 atoms): 455 s on 16 vCPUs (AMD EPYC).", "rev-vdW-DF2 search for a saddle and its ends in our DFT code, with the learned potential PET-MAD choosing the steps, 2 runs (69 atoms): 843 to 1,852 s each on 16 vCPUs (Intel Xeon).", "rev-vdW-DF2 relaxation of a slab in our DFT code (64 atoms): 33 s on 16 vCPUs (AMD EPYC).", "rev-vdW-DF2 single point on a slab in our DFT code, with a search for lower electronic states, 3 runs (64 to 69 atoms): 61 to 339 s each on 16 vCPUs (AMD EPYC, Intel Xeon).", "r²SCAN+rVV10 single point on a slab in our DFT code, with a search for lower electronic states, 2 runs (64 to 69 atoms): 156 to 259 s each on 16 vCPUs (AMD EPYC).", "optB88-vdW single point on a slab in our DFT code, with a search for lower electronic states, 2 runs (64 to 69 atoms): 51 to 192 s each on 16 vCPUs (AMD EPYC, Intel Xeon).", "RPBE single point on a slab in our DFT code, with a search for lower electronic states, 2 runs (64 to 69 atoms): 42 to 67 s each on 16 vCPUs (AMD EPYC).", "searches for saddles and their ends with a learned potential, and not DFT (69 atoms): 15 s on one shared H100.", "rev-vdW-DF2 force constants of an adsorbate by finite differences in our DFT code (69 atoms): 944 s on 16 vCPUs (Intel Xeon)."]}